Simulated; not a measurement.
{"formula": "IrSb2", "space_group": "P2_1/c", "property": "point defect", "of": {"defect": "Se on Sb's site", "site": ["Sb", "4e", 0.1555, 0.6372, 0.3225]}, "method": {"name": "HSE06 supercell at one k-point, with the atoms held where r²SCAN left them after a search in PBEsol, and corrected for its size", "program": "VASP 6.6.1, with our DFT code for the band gap and the permittivities, our DFT code for the step to the valence-band top, and pydefect 0.10.1 for the correction", "known_error": "Twenty donors' levels were 0.13 eV from measured ones on average, but the eight deeper than 0.1 eV were 0.3 off and the worst 1.2. Any check of this hybrid's levels against measurement, here or in the notes, used r²SCAN's step from the supercell's highest filled level to the valence-band top. None was repeated with the hybrid's own step, which is used here. That step is calculated in our DFT code, and is taken to be the same in VASP."}, "notes": ["Charges from +1 to −1 were calculated, in a supercell of 48 atoms whose images lie 9.8 Å apart. There, at one mean-value k-point, away from Γ, VASP relaxed twelve defect structures with PBEsol, and then, with r²SCAN, the best at each charge that the defect held. A relaxation stops, often at its first step in the second functional, once it is predicted to gain under 4 meV more in the first or 8 meV in the second, and that gain is counted. One that runs out of steps may have up to 50 meV left. The size correction (after Kumagai and Oba) uses a static permittivity of 29 to 31 by axis. Of two sites it is on the one that is lowest at a charge of +1, by 0.31 eV in PBEsol. Its other charges were started only there, and on another site its levels may differ.", "Only the nearest neighbours are listed, so longer bonds may be left out."], "caution": "The crystal's structure or ground state is in some doubt; see the notes after the results.", "structure": {"cell": {"a": 6.647, "b": 6.594, "c": 6.746, "beta": 114.76}, "sites": [["Ir", "4e", 0.2287, 0.0007, 0.21], ["Sb", "4e", 0.1555, 0.6372, 0.3225], ["Sb", "4e", 0.3505, 0.1338, 0.6223]], "relaxed_in": "r²SCAN", "starting_structure": "a calculated one from the Materials Project"}, "values": {"host_band_gap_eV": 0.76, "stable_charges": [1, -1], "transition_levels": [{"charges": "+1/-1", "above_valence_band_eV": 0.51, "below_conduction_band_eV": 0.25}]}, "ground_state": {"method": "r²SCAN", "program": "our DFT code", "energy_above_hull_meV_per_atom": 0, "magnetic_order": "none"}, "notes_on_the_results": {"notes": ["VASP then ran HSE06 on three of the defect's structures and on the perfect cell, with the atoms held. Those are the states that were stable in r²SCAN or might become so, and the hybrid hasn't tested any other charge. The valence-band top is the perfect cell's highest level, moved by HSE06's own step from its k-point to the true top, and the gap of 0.8 eV is HSE06's by our DFT code. These values leave out spin–orbit coupling, which widens the ground state's gap by 0.04 eV. The step from the perfect cell's highest filled level to the valence-band top is 0.16 eV, by two HSE06 runs in our DFT code on r²SCAN's structures: the perfect supercell at its one k-point, and the crystal's own cell on a k-mesh. Having only one k-point shifts that level, usually downwards through the exact exchange, and counting the step from it cancels that error.", "As the Fermi level rises through the gap, the defect's charge goes from +1 to −1. (+1/−1) lies 0.51 eV above the valence-band top and 0.25 eV below the conduction-band bottom. It takes more than one electron at once (negative U), and there the charge 0 lies 0.11 eV higher.", "Counting from the valence-band top, the study from r²SCAN's energies, in the same gap, has (+1/−1) at 0.60 eV.", "At a charge of +1, it has 3 Ir at 2.50 to 2.58 Å and 1 Sb at 2.87 Å, where Sb had 3 Ir at 2.62 Å and 1 Sb at 2.86 Å. At a charge of −1, it has 3 Ir at 2.62 Å and 1 Sb at 2.84 Å, where Sb had 3 Ir at 2.62 Å and 1 Sb at 2.86 Å.", "The remaining notes are on the crystal's structure and ground state.", "An estimate puts this formula's other structure higher. It rests on a stored DFT result in ABINIT's r²SCAN, shifted by a fit to the scale of our DFT code's r²SCAN. Only the shift depends on a structure that a learned potential relaxed.", "Without spin–orbit coupling, a narrow gap in r²SCAN of a compound of Sb, Te, Hg or Tl can be too wide as well as too narrow."]}, "run_times": {"this_property": ["Our DFT code, r²SCAN single point (12 atoms, 32 k-points): 9 s on 4 vCPUs (AMD EPYC).", "Our DFT code, HSE06 single point with band energies (12 atoms, 64 k-points, bands at 8 k-points): 5.0 min on 16 vCPUs (AMD EPYC).", "Our DFT code, r²SCAN single point with band energies (12 atoms, 72 k-points, bands at 4 k-points): 14 s on 4 vCPUs (AMD EPYC).", "Our DFT code, r²SCAN DFPT Γ-point phonons, permittivity and Born charges with their ground state (12 atoms, 96 k-points, 288-point k-mesh for the density and further k-points of its own for the field's response): 4.4 min on 16 vCPUs (AMD EPYC).", "pydefect, finite-size charge corrections, 13 runs: 2 to 3 s each on 4 vCPUs, summing to 28 s.", "Our DFT code, HSE06 single point of the perfect supercell for the step to the valence-band top (48 atoms, 1 k-point): 32 s on 16 vCPUs (Intel Xeon).", "Our DFT code, HSE06 single point with band edges for the step to the valence-band top (12 atoms, 64 k-points): 44 s on 16 vCPUs (Intel Xeon).", "Its runs, timed or not, include those on the perfect crystal, and the semilocal search for the defect's structures."]}}